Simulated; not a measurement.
{"formula": "CuFeF6", "space_group": "Fm-3m", "property": "magnetic ordering temperature, exchange couplings and magnons", "method": {"name": "r²SCAN+U (U = 3 eV on Cu and 2.5 eV on Fe) fit to collinear orders' energies, with a classical Monte Carlo", "program": "The DFT code and UppASD 6.0.2", "known_error": "On oxides and fluorides with a U it was mostly too low, and came within a quarter of the measured ordering temperature for 7 of 9 in our first test but only 1 of 11 in a second, where it gave 0.1 to 2 times the measured one, and it was far too high for a ferromagnetic iodide."}, "notes": ["The couplings are from the energies of collinear orders, with the relaxed crystal held. 13 runs were made, in cells of up to 32 atoms. The k-meshes have 24 to 125 points.", "The Curie–Weiss temperature is much rougher than an ordering temperature, and can have the wrong sign where couplings compete.", "With a U the couplings and magnons may still be too strong. Classical spins order too low, which can hide that in the temperature.", "The remaining notes are on the crystal's structure and ground state.", "In our tests on five chlorides and bromides, the gap in r²SCAN with a U was up to 1.5 eV too narrow. We have tested no fluoride, whose gap may be several eV too narrow.", "r²SCAN+U can choose the wrong magnetic order, or give one to a crystal that really has none.", "Where Cu is beyond divalent, the gap and the moments can be false: r²SCAN with a U gave both to LaCuO₃, whose films are paramagnetic metals (Wang et al., arXiv:2504.07369, 2025)."], "caution": "The crystal's structure or ground state is in some doubt; see the notes after the results.", "values": {"curie_temperature_K": null}, "structure": {"cell": {"a": 7.571}, "sites": [["Cu", "4a", 0, 0, 0], ["Fe", "4b", 0.5, 0.5, 0.5], ["F", "24e", 0.2486, 0, 0]], "relaxed_in": "r²SCAN+U (U = 3 eV on Cu and 2.5 eV on Fe)", "starting_structure": "a calculated one from the Alexandria database"}, "ground_state": {"method": "r²SCAN+U", "program": "dft", "energy_above_hull_meV_per_atom": 21, "magnetic_order": "ferrimagnetic"}, "notes_on_the_results": {"notes": ["Without a U, this fit gave KCuF₃ five times its measured temperature, so with spins on Cu none of the figures below is given as a value.", "They are fitted to E = −Σ J e·e over pairs of unit vectors, so a positive J favours parallel spins. There are 6 couplings, out to 7.6 Å, which take in those of longer bonds. Of the couplings, 2 are too small to tell from none, and taken as none. The fit misses the energies by 4.7 meV per spin, where those energies span 380 meV per spin. So large a misfit could hide weak couplings that matter, so the results are rough. The spins are Cu 2.0 and Fe 5.0 μB, by the orders' net moments.", "The chief couplings in meV, each with the first atom's number of such neighbours and how their spins lie: Cu–Fe −62.7 (6 at 3.79 Å, opposed); Cu–Cu −3.4 (12 at 5.35 Å, parallel), −3.7 (6 at 7.57 Å, parallel); Fe–Fe −3.8 (12 at 5.35 Å, parallel).", "All of one atom's couplings add up to: Cu +313, Fe +330 meV. In such a sum each counts as positive where it favours this order. In the model, parallel spins lie 376 meV per spin above this order, with the structure held.", "In the model this order is stable against every small turn, so no spiral, canting or other order lies lower.", "In a classical Monte Carlo (UppASD) it orders at 830 K, against 1250 K in mean field. The Curie–Weiss temperature is −1190 K for these classical spins. In a ferrimagnet the Curie–Weiss temperature describes only the susceptibility far above the transition, and says little about the transition itself.", "Magnons, by UppASD's linear spin-wave theory without anisotropy: their band is 308 meV wide, and the stiffness D of ħω = Dq² is 779 meV Å². That is an exchange stiffness A of 8.6 pJ/m.", "With the same couplings, quantum spins that all had one S would have mean-field and Curie–Weiss temperatures (S + 1)/S times as large as these classical ones. But the model's moments differ in size, and if the real spins do too, no such factor holds.", "The remaining notes are on the crystal's structure and ground state.", "The crystal lies 21 meV per atom above another structure of this formula, one from our own calculations in space group R-3."]}, "run_times": {"this_property": ["r²SCAN+U single point, 12 runs (spin-polarised): from 6 s (8 atoms, 5×5×5 k-mesh) to 18 s (32 atoms, 24 k-points) on 4 vCPUs (AMD EPYC), summing to 2.2 min.", "r²SCAN+U single point (32 atoms, 24 k-points, spin-polarised): 12 s on 16 vCPUs (AMD EPYC).", "UppASD, classical Heisenberg Monte Carlo temperature scan with the model's ground state and spin waves (2 spins and 21 couplings per cell, supercells of some thousands of spins): 28 s on 16 vCPUs (AMD EPYC).", "Together these used 20 vCPU-minutes."]}}